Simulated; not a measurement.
{"formula": "La2Ni5C3", "space_group": "P4/mbm", "property": "surface energy and work function", "of": {"face": "(1 1 0)", "terminations": ["half a plane of Ni, with C at 0.56 Å beneath it as cut", "half a plane of Ni, with La at 0.66 Å beneath it as cut"]}, "method": {"name": "r²SCAN on a slab", "program": "dft", "known_error": "In our r²SCAN tests, work functions were 0.2 eV too low on average and up to 0.7 (37 faces of 16 crystals), and five elements' mean surface energies within 21% of measurement; compounds' are untested."}, "notes": ["The slab has no spin, so any moment that Ni would take up at the face is left out.", "The surface stress is rough: in our test on one face of a metal, it went from 0.8 to 1.9 N/m with the mesh and the thickness.", "The cut leaves half of one plane on each side, and a face that ends in a whole plane can have very different values.", "The cut breaks 21.2 La–Ni (2.99 to 3.10 Å), 10.6 Ni–Ni (2.48 to 2.75 Å), 8.5 La–C (2.85 Å), 8.5 Ni–C (1.86 to 1.90 Å) and 2.1 La–La (3.80 Å) bonds per nm², for the two new faces together.", "The slab's two sides differ, so its energy and stress are their means, and any pair of numbers is in the order of the terminations.", "The slab is bare and stoichiometric. A learned potential (PET-OMat) chose its cut and starting positions, from which r²SCAN relaxed it, with its middle held. A reconstruction may have been missed, and no other thickness was tried."], "values": {"mean_surface_energy_J_per_m2": 2.03, "work_function_eV": [3.22, 3.64], "mean_tensile_surface_stress_averaged_over_directions_N_per_m": 2.1, "outer_atoms_move_out_from_slab_middle_A": [{"Ni": -0.15}, {"Ni": -0.16}]}, "structure": {"cell": {"a": 8.266, "c": 4.032}, "sites": [["La", "4g", 0.1627, 0.6627, 0], ["Ni", "2a", 0, 0, 0], ["Ni", "8j", 0.0749, 0.2127, 0.5], ["C", "2b", 0, 0, 0.5], ["C", "4h", 0.4419, 0.9419, 0.5]], "relaxed_in": "r²SCAN", "starting_structure": "a measured one from the Crystallography Open Database", "slab": {"atoms": 40, "thickness_A": 11.7, "surface_cell": {"a": 4.03, "b": 11.69, "gamma": 90.0}}}, "ground_state": {"method": "r²SCAN", "program": "dft", "energy_above_hull_meV_per_atom": 0, "magnetic_order": "none"}, "notes_on_the_results": {"notes": ["Another cut of this face gives 1.95 J/m², as the mean of its two sides."]}, "run_times": {"this_property": ["The learned potential PET-OMat, first guess at the structure, which DFT may not use (20 atoms): 10 s on 4 vCPUs (AMD EPYC).", "The learned potential PET-OMat, screening and relaxations of candidate slabs, 3 runs (at most 112 atoms): from 2.1 min (1 face) to 7.2 min (11 faces) on 16 vCPUs (AMD EPYC), summing to 13 min.", "r²SCAN relaxation in a fixed cell, 5 runs (cell with vacuum): from 62 s (60 atoms, 25 k-points, 6 steps) to 3.0 min (60 atoms, 25 k-points, 7 steps) on 16 vCPUs (AMD EPYC), summing to 7.8 min.", "r²SCAN single point, 8 runs: from 22 s (20 atoms, 833 k-points) to 2.3 min (60 atoms, 49 k-points, cell with vacuum) on 16 vCPUs (AMD EPYC), summing to 8.3 min.", "Together these used 7.7 vCPU-hours.", "These runs were for 5 cuts of its faces together."]}}